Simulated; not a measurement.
{"formula": "Ca3In2P4", "space_group": "C2/c", "property": "electric field gradients and quadrupole couplings", "method": {"name": "r²SCAN", "program": "dft", "known_error": "In our tests on 74 crystals, 83 quadrupole couplings of various elements lay typically 10% from the measured ones, and within 25% four times in five, though small ones can be far off."}, "notes": ["The gradients are for atoms at rest. Vzz is the tensor's principal value of largest size. A coupling is the size of eQVzz/h, for the isotope's tabulated quadrupole moment Q (Stone, IAEA, INDC(NDS)-0833, 2021). A site's number counts its element's sites in the structure's order.", "Spin–orbit coupling is left out, which can move the gradients at and beside In. In our tests it moved some heavy elements' by next to nothing, and Bi's in Bi₂Se₃ by over half.", "The remaining notes are on the crystal's structure and ground state.", "The gap in r²SCAN is typically 20 to 30% too narrow, by our tests."], "caution": "The crystal's structure or ground state is in some doubt; see the notes after the results.", "structure": {"cell": {"a": 12.874, "b": 10.026, "c": 7.003, "beta": 90.99}, "sites": [["Ca", "4e", 0, 0.0962, 0.25], ["Ca", "8f", 0.1222, 0.3769, 0.0237], ["In", "8f", 0.1952, 0.1245, 0.5985], ["P", "8f", 0.1073, 0.3346, 0.4515], ["P", "8f", 0.1455, 0.0976, 0.9455]], "relaxed_in": "r²SCAN", "starting_structure": "a guess, made by putting other elements into another crystal's structure, and relaxing or resizing it with learned potentials"}, "values": {"sites": {"Ca1": {"Vzz_1e21_V_per_m2": -0.98, "asymmetry": 0.37, "isotope": "43Ca", "quadrupole_coupling_size_MHz": 0.971, "highest_NQR_line_MHz": 0.205}, "Ca2": {"Vzz_1e21_V_per_m2": 3.08, "asymmetry": 0.4, "isotope": "43Ca", "quadrupole_coupling_size_MHz": 3.04, "highest_NQR_line_MHz": 0.641}, "In": {"Vzz_1e21_V_per_m2": 1.57, "asymmetry": 0.3, "Vzz_axis": "at 84° to its shortest bond (to P)", "isotope": "115In", "quadrupole_coupling_size_MHz": 29.3, "highest_NQR_line_MHz": 4.84}, "P1": {"Vzz_1e21_V_per_m2": -4.73, "asymmetry": 0.11}, "P2": {"Vzz_1e21_V_per_m2": 5.56, "asymmetry": 0.76}}}, "ground_state": {"method": "r²SCAN", "program": "dft", "energy_above_hull_meV_per_atom": 44, "magnetic_order": "none"}, "notes_on_the_results": {"notes": ["By Löwdin's projections, In's p orbital along the axis of Vzz holds 0.62 electrons, and the two across it 0.60 each on average. These counts move charge from anions to cations, so they compare only between sites with like neighbours, and to about 0.03 electron. In our tests an imbalance of under 0.2 electron followed the gradient poorly.", "The remaining notes are on the crystal's structure and ground state.", "The crystal lies 44 meV per atom above another structure of this formula, one built by analogy with a form of Ca₃In₂As₄, in space group Pnnm."]}, "run_times": {"this_property": ["r²SCAN single point with electric field gradients (18 atoms, 90 k-points): 9 s on 16 vCPUs (AMD EPYC).", "r²SCAN single point (18 atoms, 90 k-points): 12 s on 16 vCPUs (AMD EPYC).", "Together these used 5.6 vCPU-minutes."]}}